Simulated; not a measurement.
{"formula": "Ba(OH)2·3H2O", "space_group": "Pnma", "property": "lattice thermal conductivity", "of": {"temperature_K": 300}, "method": {"name": "the phonons' Boltzmann equation with three-phonon, four-phonon and isotope scattering, and wave-like tunnelling between branches, on forces from r²SCAN+rVV10", "program": "The DFT code, phono3py 4.13 and FourPhonon 1.3, with our own scripts for the force constants", "known_error": "In our tests near 300 K, some in PBEsol, crystals that were too anharmonic for this method or had imaginary modes came out at 0.3 to 4 times the measured value."}, "notes": ["An element's sites are numbered in the order in which the structure lists them.", "Wavevectors q are in the reciprocal axes of the conventional cell.", "The remaining notes are on the crystal's structure and ground state.", "The gap in r²SCAN+rVV10 is typically 20 to 30% too narrow, by our tests."], "caution": "Some of these results are doubtful; see the notes after them.", "structure": {"cell": {"a": 7.527, "b": 11.192, "c": 5.876}, "sites": [["Ba", "4c", 0.0337, 0.25, 0.078], ["O", "4c", 0.3946, 0.25, 0.9733], ["O", "8d", 0.0586, 0.0784, 0.7561], ["O", "8d", 0.2273, 0.0971, 0.3673], ["H", "8d", 0.0391, 0.5225, 0.2592], ["H", "8d", 0.0482, 0.6801, 0.396], ["H", "8d", 0.1686, 0.0839, 0.5196], ["H", "8d", 0.1965, 0.525, 0.8348]], "relaxed_in": "r²SCAN+rVV10", "starting_structure": "a measured one from the Crystallography Open Database"}, "values": {"conductivity_W_per_m_K": null}, "ground_state": {"method": "r²SCAN+rVV10", "program": "dft", "energy_above_hull_meV_per_atom": 0, "magnetic_order": "none"}, "notes_on_the_results": {"notes": ["The conductivity isn't settled, since the calculation gives its phonons a mean width of 8.3% of their frequencies, which is too wide for the method, whose limit is 8%. That width may be the method's error, since the crystal has stiff bonds, with phonons up to 3689 cm⁻¹, and where such bonds swing, as in a molecular ion, this method can overstate four-phonon scattering. Without four-phonon scattering, whose calculated rates are unsure once they are so high, the mean width would be 4.3%. The fitted force constants give no imaginary phonon.", "Much of the heat would pass by tunnelling between modes, which this method overestimates in a crystal of weakly bound layers, chains or molecules. The solution itself came to 1.77 W/(m K), as a mean over directions. That and the figures below may be far off, and count as no values. In our tests, crystals that were too anharmonic mostly came out at 0.4 to 0.9 times their measured conductivities, but CuI at 4 times. The force constants were fitted to the forces in 36 randomly displaced supercells, with Born charges found by perturbation theory with r²SCAN.", "By direction, the solution came to 1.97 W/(m K) along a, 1.80 along b and 1.53 along c. The lowest isn't settled, since much of it is tunnelling between modes, which this method overestimates across weakly bound layers or chains. The middle principal value, 1.80, may be too high, since 60% of it is tunnelling between modes, which this method overestimates across weakly bound chains or molecules.", "The heat capacity is 2.26 MJ/(m³ K). In displacements as large as classical thermal motion's, the cubic forces are 23% of the harmonic ones. The strongest bonds set that figure, which says little of a loosely held atom. Over all the modes, most of which carry little heat, the phonons' widths are on average 8.3% of their frequencies, and would be 4.3% without four-phonon scattering. Four-phonon collisions make 17% of the scattering of those that carry the heat.", "Half of the heat is carried by phonons below 46 cm⁻¹, and nine tenths below 127, in a spectrum that reaches 3689 and whose widest gap runs from 1717 to 2765. Half is carried by free paths of over 9.1 nm, in modes that hold 0.92% of the heat capacity. Half is carried by phonons that are faster than 1.9 km/s, and half by those that live longer than 5.0 ps. These medians follow whichever modes still carry the heat, so more scattering can raise them.", "By frequency, in steps of 25 cm⁻¹ from zero, the shares of the heat are 14, 47, 20, 6, 3, 3, 1, 1 and 1%, with 4% above 225. By branch, counted from the lowest at each wavevector, the first 6 carry 29, 22, 18, 3, 4 and 2%, and the other 162 together 23%.", "These are the 8 modes with the largest shares of the heat on this mesh of 75 wavevectors, each with its number of equivalent wavevectors, its frequency, speed and lifetime, and their joint share: branch 1 at q = (1/5, 0, 0), ×2, 22 cm⁻¹, 2.4 km/s, 25 ps, 5.6%; branch 3 at q = (1/5, 0, 0), ×2, 39 cm⁻¹, 4.2 km/s, 8.0 ps, 5.1%; branch 3 at q = (0, 0, 1/5), ×2, 48 cm⁻¹, 3.6 km/s, 6.6 ps, 4.4%; branch 1 at q = (1/5, 1/3, 1/5), ×8, 35 cm⁻¹, 1.9 km/s, 8.1 ps, 4.1%; branch 2 at q = (1/5, 0, 1/5), ×4, 35 cm⁻¹, 2.2 km/s, 8.4 ps, 3.4%; branch 1 at q = (1/5, 1/3, 0), ×4, 25 cm⁻¹, 1.9 km/s, 12 ps, 3.4%; branch 2 at q = (1/5, 1/3, 0), ×4, 31 cm⁻¹, 2.1 km/s, 9.4 ps, 3.3%; branch 1 at q = (0, 1/3, 0), ×2, 23 cm⁻¹, 2.2 km/s, 13 ps, 3.1%. The modes nearest Γ also stand for the longer waves that the mesh misses, so their shares, and those of the lowest frequencies, depend on the mesh. The four-phonon rates are sampled at random, so the lifetime and share of a mode that is scattered mostly that way can be far off.", "It would be 13% higher without four-phonon scattering, 1% higher with one isotope of each element, and the same by relaxation times. Tunnelling between modes gives 48% of it, or 0.84 W/(m K), which is left out of the shares of the heat above. Our own correction for the longest sound waves, which phono3py's mesh samples poorly, gives 10% of the conductivity. In grains of 100 nm, whose walls scatter every phonon, it is 1.63 W/(m K), or 92% as much. That includes 0.84 W/(m K) of tunnelling, which was calculated again with the walls' scattering added to the modes' widths. Of the heat in those grains, tunnelling aside, half is carried below 48 cm⁻¹ and nine tenths below 138, and the lowest three branches carry 64%. Tunnelling isn't calculated again for the mean values without four-phonon scattering and with one isotope of each element, but is held at 0.84 W/(m K).", "By the fitted force constants, the lowest optical mode at Γ is 51 cm⁻¹, moving the atoms mostly along c, with 79% of its kinetic energy on Ba and 20% on O; and the lowest mode of the waves that double the cell, at q = (0, 1/2, 0), is 33 cm⁻¹, moving the atoms mostly along c, with 66% of its kinetic energy on Ba and 31% on O (12% on O2 and 12% on O3). Under 40 cm⁻¹ the fit can be off by tens of cm⁻¹, and can hide a weak instability. A mode can be low because its atoms are heavy, so these shares needn't show which atom is held most loosely.", "At 300 K its phonons are strongly damped. Heat then also shifts their frequencies, which is left out, and can change the value by a third or more. The widths and the four-phonon share may be too high, and the conductivity too low, since the crystal has stiff bonds, with phonons up to 3689 cm⁻¹, and where such bonds swing, as in a molecular ion, this method can overstate four-phonon scattering. Hydrogen's zero-point motion is large, and its effect on the force constants is left out. In our test, r²SCAN gave LiH 1.5 times its measured conductivity, and NaH 3 times a pressed pellet's.", "A separate calculation of its harmonic spectrum, by frozen waves, found no imaginary mode at its own wavevectors."]}, "run_times": {"this_property": ["Drawing of randomly displaced supercells: 6 s on 4 vCPUs (AMD EPYC).", "r²SCAN+rVV10 single point, 40 runs: from 4 s (168 atoms, 2 k-points) to 46 s (280 atoms, 6 k-points) on 16 vCPUs, summing to 12 min.", "r²SCAN DFPT permittivity and Born charges with their ground state (56 atoms, 16 k-points, further k-points of its own for the field's response): 26 s on 16 vCPUs (AMD EPYC).", "phono3py and FourPhonon, phonon Boltzmann transport with three-phonon scattering and randomly sampled four-phonon processes, after a fit of force constants to given forces (56 atoms, 75 three-phonon q-points): 9.9 min on 16 vCPUs (Intel Xeon).", "Together these used 5.9 vCPU-hours."]}}